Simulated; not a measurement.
{"series": "Capture at the (-1/-2) level of Hg on a group-IV site, in several hosts", "what_changes": "the host", "about": "These values are gathered from the members' own records, and the series may have further members that aren't given here. A pair of members is compared in the methods that have both. The methods disagree on it if two put it in opposite orders, each by more than any stated margin, and it's otherwise too close to tell if one is within that margin. Signs are counted likewise. A percentage is null where the mean size is within the margin. Agreement between methods doesn't show that they're right.", "quantities": [{"quantity": "the level above the valence band, in eV", "methods_and_checks": ["DFT, in supercells of 120 to 224 sites, with the screened hybrid HSE06, r²SCAN with 1/ε∞ of exact exchange (DD-r²SCAN), the middle-range hybrid HISS and plain r²SCAN. Each has its own band edges and its own curves, along the line between the two charges' minima. A small v is a vacancy. HSE06's levels passed their lab check, missing 55 measured ones, mostly in Si, Ge and GaN, by 0.13 eV on average (10% of the gap), while HISS's and r²SCAN's failed it. HSE06's differences within a host missed by 0.14 eV, nearly their own mean size, its only three in oxides were about 0.4 eV too shallow, and no gate oxide or silicon nitride was checked."], "members": [{"member": "Hg_Ge in germanium", "note": "Its own record has further notes.", "HSE06": 0.32, "DD-r²SCAN": 0.32, "HISS": 0.4, "r²SCAN": 0.26}, {"member": "Hg_Si in SiGe, ordered as zinc blende (the real alloy is random)", "note": "Its own record has further notes.", "HSE06": 0.62, "DD-r²SCAN": 0.62, "HISS": 0.77, "r²SCAN": 0.49}, {"member": "Hg_Si in 4H-SiC", "note": "It lies on the hexagonal site of Si.", "HSE06": 1.54, "HISS": 1.81, "r²SCAN": 1.28}, {"member": "Hg_C in diamond", "HSE06": 3.76, "DD-r²SCAN": 3.95, "HISS": 4.14, "r²SCAN": 3.33}]}, {"quantity": "the mean of the two charges' relaxation energies, in eV", "methods_and_checks": ["DFT, in supercells of 120 to 224 sites, with the screened hybrid HSE06, r²SCAN with 1/ε∞ of exact exchange (DD-r²SCAN), the middle-range hybrid HISS and plain r²SCAN. Each has its own band edges and its own curves, along the line between the two charges' minima. A small v is a vacancy. These missed their lab check: 20 in HSE06, mostly in GaN, were too large by 0.17 eV on average (53% of their mean), as an offset and not a factor, though changes within a host were good to 28%."], "members": [{"member": "Hg_Ge in germanium", "note": "Its own record has further notes."}, {"member": "Hg_Si in SiGe, ordered as zinc blende (the real alloy is random)", "note": "Its own record has further notes.", "HSE06": 0.12, "DD-r²SCAN": 0.11}, {"member": "Hg_Si in 4H-SiC", "note": "It lies on the hexagonal site of Si.", "HSE06": 0.29, "DD-r²SCAN": 0.31, "HISS": 0.35, "r²SCAN": 0.25}, {"member": "Hg_C in diamond", "HSE06": 0.12, "DD-r²SCAN": 0.12, "r²SCAN": 0.11}]}, {"quantity": "the classical barrier to capturing an electron, in eV, where the level is in the gap and the curves give one under 2.5", "methods_and_checks": ["DFT, in supercells of 120 to 224 sites, with the screened hybrid HSE06, r²SCAN with 1/ε∞ of exact exchange (DD-r²SCAN), the middle-range hybrid HISS and plain r²SCAN. Each has its own band edges and its own curves, along the line between the two charges' minima. A small v is a vacancy. These missed their lab check: half of 16 in HSE06 were 0.12 to 2.3 eV where the measured activation energy is under 0.09, so a high one doesn't show that the real capture is slow."], "members": [{"member": "Hg_Ge in germanium", "note": "Its own record has further notes."}, {"member": "Hg_Si in SiGe, ordered as zinc blende (the real alloy is random)", "note": "Its own record has further notes."}, {"member": "Hg_Si in 4H-SiC", "note": "It lies on the hexagonal site of Si."}, {"member": "Hg_C in diamond", "note": "HSE06's is over 2.5."}]}, {"quantity": "the classical barrier to capturing a hole, in eV, where the level is in the gap and the curves give one under 2.5", "methods_and_checks": ["DFT, in supercells of 120 to 224 sites, with the screened hybrid HSE06, r²SCAN with 1/ε∞ of exact exchange (DD-r²SCAN), the middle-range hybrid HISS and plain r²SCAN. Each has its own band edges and its own curves, along the line between the two charges' minima. A small v is a vacancy. These missed their lab check: half of 16 in HSE06 were 0.12 to 2.3 eV where the measured activation energy is under 0.09, so a high one doesn't show that the real capture is slow."], "members": [{"member": "Hg_Ge in germanium", "note": "Its own record has further notes. HSE06's, DD-r²SCAN's, HISS's and r²SCAN's rest on an extended curve."}, {"member": "Hg_Si in SiGe, ordered as zinc blende (the real alloy is random)", "note": "Its own record has further notes. HSE06's is 0.6 to 1.9, by where the extension begins. HISS's rests on an extended curve. In HSE06 the range of the hole's barrier includes an extension from a point at which two orbitals seem to mix, which tends to be too high."}, {"member": "Hg_Si in 4H-SiC", "note": "It lies on the hexagonal site of Si. HSE06's, DD-r²SCAN's, HISS's and r²SCAN's rest on an extended curve."}, {"member": "Hg_C in diamond", "note": "HSE06's is over 2.5."}]}]}